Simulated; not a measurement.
{"material": "PdSi on Ga₂AsP(001)", "family": "semiconductors under one contact", "design": {"semiconductor": "Ga2AsP", "face": "(001)", "contact": "PdSi"}, "name": "PdSi on Ga₂AsP(001)", "semiconductor": "Ga2AsP", "semiconductor_face": "(001)", "contact": "PdSi", "contact_structure": "MnP type", "contact_space_group": "Pnma", "spin": "none, so any magnetic order is left out", "terminating_element": null, "segregated_element": null, "method": "Periodic cells of alternating semiconductor and contact, each with two interfaces and its own orientation of the contact, which takes the strain. The learned potential PET-MAD chose each cell's endings and arrangement. Our DFT code then relaxed all but the semiconductor's middle in r²SCAN (PAW, 480 eV). A barrier joins r²SCAN's Fermi level to the bulk's HSE06 band edges through the electrostatic potential in that middle, with spin–orbit coupling in the valence edge. It and the interface energy are means of the cell's two interfaces. The interface energy is against the bulk semiconductor and the strained contact, whose strain energy is the learned potential's, at the chemical potentials given, which are in the middle of any range that is left free, and against the pure element for any added atoms. That with no reservoir has each cell at the potentials that favour it least, of those that the two crystals allow with the difference between the two mixed elements held as given. A relaxation has settled once its forces are under 0.12 eV/Å and the next step promises under 0.03 eV, or once they are under 0.35 eV/Å and two steps have gained under 0.03 eV.", "check_against_measurements": {"summary": "The calculated electron barriers were compared with 84 published values, for cleanly laid metals and a few silicides on 16 semiconductors, and their difference between two semiconductors under one contact was 0.42 eV off (root mean square), or 0.38 eV without two partly finished cases. Diamond, SiC, GaN and ZnO were then set aside, as their barriers had been 0.6 to 1.2 eV off in separate checks of changing the contact, and on the other eleven it was 0.30 eV off, against 0.58 eV for predicting none, with barriers that were 0.16 eV too low on average, and nearly 0.4 eV on ZnS, ZnTe and CdTe. The difference between two contacts on one III–V crystal was worse than predicting none, and so was that between two nitrides or other such compounds on Si or Ge. On Ge, counting a later comparison, six of the seven contacts that were calculated under 0.35 eV measure 0.49 to 0.60. The ordered alloys, InAs, GaSb, AlSb, AlP, BP, BAs, BeTe, CdSe, the polar faces of CdS, compound contacts on any of these but Si and Ge, hole barriers, interface energies and the effect of changing the face are unchecked.", "properties": {"electron barrier": {"bar": "missed, with an error in a change of 0.42 eV, against a bar of 0.40 and 1.50 for predicting no change, once two partly finished cases are counted", "least_change_taken_as_resolved": "0.45 eV"}}, "failed": {"a barrier's change between two contacts on one III–V crystal": "an error in a change of 0.22 eV, against a bar of 0.40 and 0.17 for predicting no change", "a barrier's change between two nitrides or other such compounds on Si or Ge": "an error in a change of 0.36 eV, against a bar of 0.40 and 0.26 for predicting no change"}}, "notes": ["arsenic's chemical potential is against its layers as r²SCAN relaxed them, which lie much further apart than in grey arsenic", "every interface is clean and at 0 K; the search lets the outer 3 to 4 Å of each crystal mix, which for a reactive metal can take up most or all of the contact, as that may be only 11 Å thick", "the search is short and can miss the lowest arrangement, and the barriers have no image lowering or band bending", "the k-mesh is shifted to leave out the zone's centre, so states at a band's very edge aren't sampled; a negative barrier means that the Fermi level lies in the band, and its size is rough", "VASP supplied the band edges' small steps from the k-mesh to the true extrema, and the spin–orbit shift", "the two mixed elements' chemical potentials differ as the energies of formation of GaAs and GaP do, or as nearly as the contact allows", "Ga₂AsP is an ordered crystal, which stands for the alloy with equal parts"], "caution": "Some of these results are doubtful; see the notes after them.", "electron_barrier_eV": 1.18, "hole_barrier_eV": 0.63, "hse06_band_gap_eV": 1.81, "interface_energy_J_per_m2": 0.85, "interface_energy_with_no_reservoir_J_per_m2": 1.39, "values_are": "means over the cells", "cells_without_a_result": 0, "barrier_standard_error_eV": 0.07, "barrier_standard_error_is": "from the 0.14 eV by which such a contact's cells usually scatter", "chemical_potentials_against_the_elements_eV": {"Ga": -0.44, "As": -0.44, "P": -0.59, "Pd": -0.51, "Si": -0.51}, "cells": [{"contact_face": "(001)", "contact_strains_percent": [-0.4, -3.4], "area_angstrom2": 92.7, "formula": "As30Ga60P24Pd60Si50", "electron_barrier_eV": 1.18, "hole_barrier_eV": 0.63, "interface_energy_J_per_m2": 0.86, "k_mesh": [6, 2, 1], "largest_force_eV_per_angstrom": 0.073, "relaxation_settled": true, "thickest_mixed_layer_angstrom": 0.0, "contact_atoms": 110, "contact_atoms_over_3.6_angstrom_from_the_semiconductors": 80, "structure_from_the_learned_potential": {"lattice_angstrom": [[3.93, 3.931, 0.0], [-11.791, 11.792, 0.0], [-0.262, -3.396, 44.024]], "species": ["Pd", "Pd", "Pd", "Pd", "Pd", "Si", "Si", "Si", "Si", "Si", "Si", "Si", "Si", "Si", "Si", "Pd", "Pd", "Pd", "Pd", "Pd", "Pd", "Pd", "Pd", "Pd", "Pd", "Ga", "Ga", "Ga", "Ga", "Ga", "Ga", "As", "As", "As", "As", "As", "As", "Ga", "Ga", "Ga", "Ga", "Ga", "Ga", "P", "P", "P", "P", "P", "P", "Ga", "Ga", "Ga", "Ga", "Ga", "Ga", "As", "As", "As", "As", "As", "As", "Ga", "Ga", "Ga", "Ga", "Ga", "Ga", "P", "P", "P", "P", "P", "P", "Ga", "Ga", "Ga", "Ga", "Ga", "Ga", "As", "As", "As", "As", "As", "As", "Ga", "Ga", "Ga", "Ga", "Ga", "Ga", "P", "P", "P", "P", "P", "P", "Ga", "Ga", "Ga", "Ga", "Ga", "Ga", "As", "As", "As", "As", "As", "As", "Ga", "Ga", "Ga", "Ga", "Ga", "Ga", "P", "P", "P", "P", "P", "P", "Ga", "Ga", "Ga", "Ga", "Ga", "Ga", "As", "As", "As", "As", "As", "As", "Ga", "Ga", "Ga", "Ga", "Ga", "Ga", "Pd", "Pd", "Pd", "Pd", "Pd", "Pd", "Pd", "Pd", "Pd", "Pd", "Si", "Si", "Si", "Si", "Si", "Si", "Si", "Si", "Si", "Si", "Pd", "Pd", "Pd", "Pd", "Pd", "Pd", "Pd", "Pd", "Pd", "Pd", "Si", "Si", "Si", "Si", "Si", "Si", "Si", "Si", "Si", "Si", "Pd", "Pd", "Pd", "Pd", "Pd", "Pd", "Pd", "Pd", "Pd", "Pd", "Si", "Si", "Si", "Si", "Si", "Si", "Si", "Si", "Si", "Si", "Pd", "Pd", "Pd", "Pd", "Pd", "Pd", "Pd", "Pd", "Pd", "Pd", "Si", "Si", "Si", "Si", "Si", "Si", "Si", "Si", "Si", "Si", "Pd", "Pd", "Pd", "Pd", "Pd"], "cartesian_positions_angstrom": [[-6.578, 8.426, -15.656], [-1.875, 3.754, -15.606], [0.555, 1.28, -15.57], [-8.97, 10.821, -15.605], [-4.26, 6.124, -15.485], [-6.537, 10.833, -14.822], [0.574, 3.753, -14.745], [-1.764, 6.186, -14.724], [-8.85, 13.235, -14.723], [-4.166, 8.555, -14.685], [-4.003, 11.108, -14.01], [0.824, 6.39, -13.917], [-6.234, 13.449, -13.92], [3.168, 3.986, -13.844], [-1.477, 8.91, -13.656], [-0.718, 2.425, -13.294], [-7.818, 9.523, -13.277], [-2.958, 4.772, -13.189], [-10.119, 11.867, -13.17], [-5.659, 7.427, -13.159], [-5.89, 11.533, -12.596], [1.193, 4.514, -12.555], [-8.12, 13.824, -12.486], [-3.53, 9.279, -12.459], [-1.102, 6.865, -12.477], [-3.654, 6.887, -11.751], [-8.275, 11.512, -11.422], [-0.95, 3.91, -11.259], [-7.414, 7.865, -11.232], [-11.342, 11.86, -10.996], [-3.398, 4.025, -10.762], [-3.879, 9.721, -9.912], [-0.032, 5.789, -9.844], [-7.884, 13.646, -9.805], [-0.03, 2.057, -9.763], [-7.861, 9.791, -9.756], [-3.945, 5.982, -9.52], [-5.827, 9.87, -8.391], [1.953, 1.99, -8.319], [-5.907, 13.706, -8.313], [1.964, 5.822, -8.304], [-2.066, 9.854, -8.279], [-1.92, 5.932, -8.241], [-5.889, 11.773, -6.96], [-9.833, 11.781, -6.994], [-1.953, 7.892, -6.925], [-5.907, 7.91, -6.977], [1.962, 3.906, -6.935], [-1.964, 3.902, -6.977], [-7.861, 7.862, -5.61], [-7.861, 11.792, -5.61], [-3.93, 3.931, -5.61], [-3.93, 7.862, -5.61], [0.0, 0.0, -5.61], [0.0, 3.931, -5.61], [-7.861, 9.827, -4.171], [-7.861, 13.758, -4.171], [-3.93, 5.896, -4.171], [-3.93, 9.827, -4.171], [0.0, 1.965, -4.171], [0.0, 5.896, -4.171], [-5.896, 13.758, -2.731], [-9.826, 13.758, -2.731], [-1.965, 9.827, -2.731], [-5.896, 9.827, -2.731], [1.965, 5.896, -2.731], [-1.965, 5.896, -2.731], [-5.896, 11.792, -1.39], [-9.826, 11.792, -1.39], [-1.965, 7.862, -1.39], [-5.896, 7.862, -1.39], [1.965, 3.931, -1.39], [-1.965, 3.931, -1.39], [-7.861, 7.862, -0.048], [-7.861, 11.792, -0.048], [-3.93, 3.931, -0.048], [-3.93, 7.862, -0.048], [0.0, 0.0, -0.048], [0.0, 3.931, -0.048], [-7.861, 9.827, 1.39], [-7.861, 13.758, 1.39], [-3.93, 5.896, 1.39], [-3.93, 9.827, 1.39], [0.0, 1.965, 1.39], [0.0, 5.896, 1.39], [-5.896, 13.758, 2.83], [-9.826, 13.758, 2.83], [-1.965, 9.827, 2.83], [-5.896, 9.827, 2.83], [1.965, 5.896, 2.83], [-1.965, 5.896, 2.83], [-5.896, 11.792, 4.172], [-9.826, 11.792, 4.172], [-1.965, 7.862, 4.172], [-5.896, 7.862, 4.172], [1.965, 3.931, 4.172], [-1.965, 3.931, 4.172], [-7.861, 7.862, 5.513], [-7.861, 11.792, 5.513], [-3.93, 3.931, 5.513], [-3.93, 7.862, 5.513], [0.0, 0.0, 5.513], [0.0, 3.931, 5.513], [-7.875, 9.826, 6.956], [-7.874, 13.762, 6.948], [-3.926, 5.897, 6.953], [-3.946, 9.824, 6.941], [0.015, 1.963, 6.963], [0.017, 5.893, 6.946], [-1.982, 9.807, 8.365], [-1.943, 5.918, 8.376], [-5.923, 13.749, 8.386], [-5.904, 9.844, 8.388], [1.978, 5.878, 8.391], [1.977, 1.982, 8.417], [-5.937, 7.844, 9.679], [-1.941, 3.938, 9.694], [-9.812, 11.781, 9.737], [-5.951, 11.806, 9.759], [-1.94, 7.863, 9.753], [1.976, 3.942, 9.794], [-3.983, 7.814, 11.001], [-7.884, 7.963, 11.052], [-3.849, 3.936, 11.075], [-0.042, 3.952, 11.097], [-11.733, 11.799, 11.106], [-7.911, 11.718, 11.169], [-4.022, 9.838, 12.287], [-0.098, 5.934, 12.545], [-7.831, 13.747, 12.547], [0.114, 1.995, 12.585], [-3.825, 5.936, 12.611], [-7.75, 9.774, 12.689], [-2.061, 9.304, 13.53], [1.898, 5.428, 13.757], [-5.894, 13.326, 14.01], [-1.958, 6.859, 14.036], [2.232, 2.404, 14.198], [-4.917, 9.567, 14.524], [-7.308, 9.436, 15.241], [-4.899, 7.011, 15.248], [-0.087, 2.254, 15.26], [-9.576, 11.807, 15.362], [-2.547, 4.718, 15.332], [-5.457, 11.569, 15.936], [1.886, 4.242, 15.947], [-2.801, 8.861, 15.96], [-7.57, 13.74, 16.048], [-0.466, 6.632, 16.07], [-6.942, 7.382, 16.432], [-2.03, 2.746, 16.626], [0.302, 0.366, 16.695], [-4.422, 5.092, 16.697], [-9.148, 9.922, 16.776], [-6.587, 10.082, 17.467], [0.515, 2.975, 17.499], [-4.214, 7.668, 17.498], [-1.786, 5.339, 17.523], [-8.879, 12.461, 17.592], [-4.148, 10.159, 18.254], [0.683, 5.358, 18.347], [2.928, 3.101, 18.381], [-1.785, 7.785, 18.385], [-6.471, 12.501, 18.423], [-8.431, 10.532, 19.099], [0.987, 1.109, 19.07], [-1.352, 3.452, 19.041], [-3.704, 5.777, 19.037], [-6.102, 8.18, 18.975], [-4.574, 11.987, 19.845], [-6.974, 14.39, 19.875], [2.489, 4.949, 19.907], [0.128, 7.261, 19.827], [-2.273, 9.686, 19.806], [-7.145, 11.826, 20.717], [2.279, 2.404, 20.71], [-0.058, 4.746, 20.672], [-2.43, 7.087, 20.675], [-4.788, 9.451, 20.62], [-7.209, 9.352, 21.441], [-9.602, 11.75, 21.467], [-0.159, 2.32, 21.487], [-2.504, 4.638, 21.438], [-4.885, 7.019, 21.414], [-5.252, 11.32, 22.195], [-7.634, 13.71, 22.227], [1.798, 4.281, 22.248], [-0.544, 6.613, 22.201], [-2.914, 8.976, 22.181], [-9.099, 9.85, 22.961], [0.323, 0.44, 23.015], [-2.035, 2.795, 23.02], [-4.392, 5.139, 22.955], [-6.735, 7.488, 22.974], [-6.57, 10.03, 23.798], [-8.931, 12.402, 23.819], [0.5, 2.974, 23.863], [-1.847, 5.308, 23.798], [-4.2, 7.663, 23.792], [-6.473, 12.48, 24.568], [2.956, 3.064, 24.612], [0.586, 5.431, 24.624], [-1.744, 7.753, 24.57], [-4.116, 10.12, 24.565], [-8.452, 10.515, 25.326], [1.008, 1.082, 25.372], [-1.382, 3.469, 25.389], [-3.708, 5.78, 25.327], [-6.082, 8.155, 25.324], [-4.596, 11.999, 26.092], [-6.956, 14.35, 26.129], [2.481, 4.946, 26.132], [0.114, 7.303, 26.176], [-2.238, 9.632, 26.075], [-7.152, 11.799, 26.903], [2.319, 2.374, 26.983], [-0.111, 4.78, 27.0], [-2.407, 7.072, 26.929], [-4.799, 9.465, 26.921], [-7.24, 9.364, 27.728], [-9.592, 11.71, 27.762], [-0.132, 2.28, 27.766], [-2.541, 4.679, 27.819], [-4.87, 6.989, 27.69]]}, "structure_relaxed_in_r2scan": {"lattice_angstrom": [[3.93, 3.931, 0.0], [-11.791, 11.792, 0.0], [-0.267, -3.391, 43.974]], "species": ["Pd", "Pd", "Pd", "Pd", "Pd", "Si", "Si", "Si", "Si", "Si", "Si", "Si", "Si", "Si", "Si", "Pd", "Pd", "Pd", "Pd", "Pd", "Pd", "Pd", "Pd", "Pd", "Pd", "Ga", "Ga", "Ga", "Ga", "Ga", "Ga", "As", "As", "As", "As", "As", "As", "Ga", "Ga", "Ga", "Ga", "Ga", "Ga", "P", "P", "P", "P", "P", "P", "Ga", "Ga", "Ga", "Ga", "Ga", "Ga", "As", "As", "As", "As", "As", "As", "Ga", "Ga", "Ga", "Ga", "Ga", "Ga", "P", "P", "P", "P", "P", "P", "Ga", "Ga", "Ga", "Ga", "Ga", "Ga", "As", "As", "As", "As", "As", "As", "Ga", "Ga", "Ga", "Ga", "Ga", "Ga", "P", "P", "P", "P", "P", "P", "Ga", "Ga", "Ga", "Ga", "Ga", "Ga", "As", "As", "As", "As", "As", "As", "Ga", "Ga", "Ga", "Ga", "Ga", "Ga", "P", "P", "P", "P", "P", "P", "Ga", "Ga", "Ga", "Ga", "Ga", "Ga", "As", "As", "As", "As", "As", "As", "Ga", "Ga", "Ga", "Ga", "Ga", "Ga", "Pd", "Pd", "Pd", "Pd", "Pd", "Pd", "Pd", "Pd", "Pd", "Pd", "Si", "Si", "Si", "Si", "Si", "Si", "Si", "Si", "Si", "Si", "Pd", "Pd", "Pd", "Pd", "Pd", "Pd", "Pd", "Pd", "Pd", "Pd", "Si", "Si", "Si", "Si", "Si", "Si", "Si", "Si", "Si", "Si", "Pd", "Pd", "Pd", "Pd", "Pd", "Pd", "Pd", "Pd", "Pd", "Pd", "Si", "Si", "Si", "Si", "Si", "Si", "Si", "Si", "Si", "Si", "Pd", "Pd", "Pd", "Pd", "Pd", "Pd", "Pd", "Pd", "Pd", "Pd", "Si", "Si", "Si", "Si", "Si", "Si", "Si", "Si", "Si", "Si", "Pd", "Pd", "Pd", "Pd", "Pd"], "cartesian_positions_angstrom": [[-6.581, 8.445, -15.649], [-1.858, 3.732, -15.602], [0.543, 1.307, -15.565], [-8.938, 10.807, -15.613], [-4.256, 6.115, -15.468], [-6.529, 10.825, -14.854], [0.568, 3.754, -14.764], [-1.769, 6.15, -14.712], [-8.877, 13.224, -14.734], [-4.187, 8.545, -14.693], [-4.006, 11.124, -14.013], [0.801, 6.387, -13.885], [-6.222, 13.448, -13.933], [3.184, 4.027, -13.835], [-1.422, 8.989, -13.57], [-0.716, 2.447, -13.29], [-7.803, 9.52, -13.266], [-2.937, 4.751, -13.172], [-10.1, 11.854, -13.165], [-5.674, 7.478, -13.125], [-5.91, 11.533, -12.612], [1.21, 4.471, -12.552], [-8.123, 13.827, -12.51], [-3.548, 9.315, -12.473], [-1.145, 6.913, -12.475], [-3.64, 6.915, -11.728], [-8.243, 11.556, -11.371], [-0.915, 3.836, -11.164], [-7.41, 7.832, -11.203], [-11.239, 11.827, -10.961], [-3.339, 3.993, -10.746], [-3.895, 9.701, -9.874], [-0.031, 5.768, -9.824], [-7.895, 13.645, -9.775], [-0.018, 2.0, -9.725], [-7.864, 9.786, -9.752], [-3.95, 5.966, -9.535], [-5.834, 9.863, -8.373], [1.957, 1.997, -8.294], [-5.902, 13.699, -8.307], [1.946, 5.825, -8.305], [-2.06, 9.86, -8.282], [-1.924, 5.933, -8.248], [-5.895, 11.772, -6.95], [-9.831, 11.777, -6.985], [-1.956, 7.896, -6.924], [-5.91, 7.907, -6.965], [1.961, 3.913, -6.921], [-1.963, 3.906, -6.969], [-7.861, 7.862, -5.61], [-7.861, 11.792, -5.61], [-3.93, 3.931, -5.61], [-3.93, 7.862, -5.61], [0.0, 0.0, -5.61], [0.0, 3.931, -5.61], [-7.861, 9.827, -4.171], [-7.861, 13.758, -4.171], [-3.93, 5.896, -4.171], [-3.93, 9.827, -4.171], [0.0, 1.965, -4.171], [0.0, 5.896, -4.171], [-5.896, 13.758, -2.731], [-9.826, 13.758, -2.731], [-1.965, 9.827, -2.731], [-5.896, 9.827, -2.731], [1.965, 5.896, -2.731], [-1.965, 5.896, -2.731], [-5.896, 11.792, -1.39], [-9.826, 11.792, -1.39], [-1.965, 7.862, -1.39], [-5.896, 7.862, -1.39], [1.965, 3.931, -1.39], [-1.965, 3.931, -1.39], [-7.861, 7.862, -0.048], [-7.861, 11.792, -0.048], [-3.93, 3.931, -0.048], [-3.93, 7.862, -0.048], [0.0, 0.0, -0.048], [0.0, 3.931, -0.048], [-7.861, 9.827, 1.39], [-7.861, 13.758, 1.39], [-3.93, 5.896, 1.39], [-3.93, 9.827, 1.39], [0.0, 1.965, 1.39], [0.0, 5.896, 1.39], [-5.896, 13.758, 2.83], [-9.826, 13.758, 2.83], [-1.965, 9.827, 2.83], [-5.896, 9.827, 2.83], [1.965, 5.896, 2.83], [-1.965, 5.896, 2.83], [-5.896, 11.792, 4.172], [-9.826, 11.792, 4.172], [-1.965, 7.862, 4.172], [-5.896, 7.862, 4.172], [1.965, 3.931, 4.172], [-1.965, 3.931, 4.172], [-7.861, 7.862, 5.513], [-7.861, 11.792, 5.513], [-3.93, 3.931, 5.513], [-3.93, 7.862, 5.513], [0.0, 0.0, 5.513], [0.0, 3.931, 5.513], [-7.872, 9.828, 6.96], [-7.87, 13.765, 6.948], [-3.929, 5.9, 6.957], [-3.943, 9.826, 6.947], [0.016, 1.966, 6.962], [0.015, 5.896, 6.947], [-1.981, 9.816, 8.384], [-1.946, 5.93, 8.382], [-5.919, 13.756, 8.396], [-5.902, 9.847, 8.401], [1.978, 5.883, 8.394], [1.98, 1.987, 8.419], [-5.935, 7.854, 9.697], [-1.948, 3.947, 9.686], [-9.807, 11.797, 9.739], [-5.946, 11.815, 9.76], [-1.943, 7.869, 9.758], [1.981, 3.946, 9.792], [-3.978, 7.824, 11.029], [-7.89, 7.962, 11.066], [-3.852, 3.961, 11.081], [-0.048, 3.949, 11.08], [-11.726, 11.807, 11.106], [-7.904, 11.731, 11.168], [-4.006, 9.852, 12.32], [-0.039, 5.929, 12.506], [-7.823, 13.766, 12.55], [0.11, 2.014, 12.566], [-3.805, 5.933, 12.609], [-7.73, 9.793, 12.665], [-2.03, 9.246, 13.534], [1.926, 5.344, 13.736], [-5.861, 13.311, 13.994], [-1.874, 6.821, 13.949], [2.196, 2.369, 14.17], [-4.952, 9.545, 14.517], [-7.349, 9.453, 15.275], [-4.948, 7.051, 15.267], [-0.083, 2.251, 15.297], [-9.582, 11.825, 15.4], [-2.514, 4.702, 15.341], [-5.513, 11.58, 15.922], [1.883, 4.238, 15.956], [-2.784, 8.843, 15.964], [-7.563, 13.715, 16.054], [-0.485, 6.623, 16.08], [-7.02, 7.329, 16.368], [-2.069, 2.735, 16.633], [0.294, 0.346, 16.718], [-4.424, 5.107, 16.682], [-9.167, 9.92, 16.799], [-6.584, 10.097, 17.495], [0.518, 3.005, 17.522], [-4.18, 7.669, 17.506], [-1.79, 5.338, 17.555], [-8.874, 12.451, 17.642], [-4.148, 10.156, 18.258], [0.65, 5.374, 18.362], [2.931, 3.073, 18.402], [-1.761, 7.759, 18.401], [-6.491, 12.498, 18.439], [-8.416, 10.508, 19.112], [0.945, 1.135, 19.061], [-1.34, 3.421, 19.04], [-3.714, 5.79, 19.035], [-6.091, 8.17, 18.949], [-4.559, 11.993, 19.837], [-6.961, 14.395, 19.88], [2.485, 4.95, 19.913], [0.146, 7.279, 19.835], [-2.261, 9.679, 19.798], [-7.157, 11.81, 20.729], [2.26, 2.394, 20.721], [-0.067, 4.724, 20.687], [-2.442, 7.073, 20.682], [-4.79, 9.426, 20.617], [-7.188, 9.345, 21.443], [-9.607, 11.765, 21.46], [-0.152, 2.316, 21.512], [-2.493, 4.647, 21.439], [-4.88, 7.02, 21.418], [-5.242, 11.322, 22.175], [-7.629, 13.715, 22.215], [1.8, 4.276, 22.248], [-0.539, 6.62, 22.192], [-2.907, 8.967, 22.173], [-9.106, 9.837, 22.923], [0.31, 0.421, 23.0], [-2.05, 2.782, 23.004], [-4.404, 5.123, 22.932], [-6.746, 7.47, 22.951], [-6.554, 10.042, 23.784], [-8.921, 12.417, 23.81], [0.509, 2.983, 23.872], [-1.829, 5.322, 23.791], [-4.188, 7.668, 23.79], [-6.476, 12.479, 24.538], [2.951, 3.052, 24.599], [0.588, 5.42, 24.61], [-1.75, 7.75, 24.56], [-4.12, 10.108, 24.544], [-8.455, 10.509, 25.274], [0.998, 1.068, 25.351], [-1.399, 3.472, 25.364], [-3.707, 5.761, 25.291], [-6.096, 8.152, 25.301], [-4.589, 12.018, 26.044], [-6.936, 14.358, 26.089], [2.493, 4.958, 26.096], [0.129, 7.308, 26.149], [-2.225, 9.644, 26.036], [-7.156, 11.801, 26.867], [2.296, 2.361, 26.949], [-0.113, 4.771, 26.977], [-2.419, 7.058, 26.908], [-4.81, 9.45, 26.882], [-7.269, 9.404, 27.702], [-9.565, 11.699, 27.74], [-0.155, 2.294, 27.737], [-2.538, 4.671, 27.82], [-4.847, 6.973, 27.651]]}}, {"contact_face": "(001)", "contact_strains_percent": [2.8, -6.4], "area_angstrom2": 92.7, "formula": "As24Ga51P24Pd60Si50", "electron_barrier_eV": 1.16, "hole_barrier_eV": 0.65, "interface_energy_J_per_m2": 0.83, "k_mesh": [4, 4, 1], "largest_force_eV_per_angstrom": 0.064, "relaxation_settled": true, "thickest_mixed_layer_angstrom": 0.0, "contact_atoms": 110, "contact_atoms_over_3.6_angstrom_from_the_semiconductors": 83, "structure_from_the_learned_potential": {"lattice_angstrom": [[3.93, 7.861, 0.0], [-7.861, 7.861, 0.0], [-2.227, -0.403, 40.379]], "species": ["Pd", "Pd", "Pd", "Pd", "Pd", "Si", "Si", "Si", "Si", "Si", "Si", "Si", "Si", "Si", "Si", "Pd", "Pd", "Pd", "Pd", "Pd", "Pd", "Pd", "Pd", "Pd", "Pd", "Ga", "Ga", "Ga", "Ga", "Ga", "As", "As", "As", "As", "As", "As", "Ga", "Ga", "Ga", "Ga", "Ga", "Ga", "P", "P", "P", "P", "P", "P", "Ga", "Ga", "Ga", "Ga", "Ga", "Ga", "As", "As", "As", "As", "As", "As", "Ga", "Ga", "Ga", "Ga", "Ga", "Ga", "P", "P", "P", "P", "P", "P", "Ga", "Ga", "Ga", "Ga", "Ga", "Ga", "As", "As", "As", "As", "As", "As", "Ga", "Ga", "Ga", "Ga", "Ga", "Ga", "P", "P", "P", "P", "P", "P", "Ga", "Ga", "Ga", "Ga", "Ga", "Ga", "As", "As", "As", "As", "As", "As", "Ga", "Ga", "Ga", "Ga", "Ga", "Ga", "P", "P", "P", "P", "P", "P", "Ga", "Ga", "Ga", "Ga", "Pd", "Pd", "Pd", "Pd", "Pd", "Pd", "Pd", "Pd", "Pd", "Pd", "Si", "Si", "Si", "Si", "Si", "Si", "Si", "Si", "Si", "Si", "Pd", "Pd", "Pd", "Pd", "Pd", "Pd", "Pd", "Pd", "Pd", "Pd", "Si", "Si", "Si", "Si", "Si", "Si", "Si", "Si", "Si", "Si", "Pd", "Pd", "Pd", "Pd", "Pd", "Pd", "Pd", "Pd", "Pd", "Pd", "Si", "Si", "Si", "Si", "Si", "Si", "Si", "Si", "Si", "Si", "Pd", "Pd", "Pd", "Pd", "Pd", "Pd", "Pd", "Pd", "Pd", "Pd", "Si", "Si", "Si", "Si", "Si", "Si", "Si", "Si", "Si", "Si", "Pd", "Pd", "Pd", "Pd", "Pd"], "cartesian_positions_angstrom": [[0.748, 4.775, -15.435], [-0.814, 11.119, -15.424], [-6.322, 9.435, -15.389], [-5.551, 6.39, -15.384], [-0.062, 7.938, -15.384], [2.083, 6.829, -14.554], [-3.387, 5.363, -14.524], [1.327, 10.016, -14.519], [-4.183, 8.458, -14.477], [-4.927, 11.593, -14.419], [-1.01, 4.268, -13.742], [-0.251, 1.075, -13.71], [-2.563, 10.756, -13.687], [-3.403, 13.705, -13.669], [-1.785, 7.476, -13.616], [1.058, 3.123, -13.11], [0.263, 6.247, -13.07], [-1.275, 12.688, -13.052], [-0.507, 9.57, -13.057], [-6.034, 7.878, -12.998], [-3.2, 8.9, -12.361], [2.915, 7.119, -12.306], [-2.428, 5.506, -12.313], [-1.625, 2.457, -12.299], [-3.987, 11.946, -12.138], [0.066, 11.502, -11.282], [0.677, 7.991, -11.256], [0.19, 4.097, -11.063], [-4.702, 7.784, -10.737], [-7.19, 7.923, -10.664], [-3.909, 10.032, -9.984], [-4.04, 13.554, -9.967], [-3.905, 5.722, -9.781], [-0.004, 6.062, -9.721], [0.01, 9.743, -9.642], [-0.036, 2.101, -9.623], [-2.057, 13.679, -8.395], [-2.085, 9.807, -8.354], [-5.803, 9.881, -8.332], [2.007, 5.882, -8.327], [-1.986, 5.918, -8.273], [1.952, 9.837, -8.176], [-1.982, 11.76, -6.974], [-5.892, 7.841, -7.032], [1.984, 3.946, -6.941], [1.976, 7.83, -6.939], [-1.964, 3.963, -6.92], [-1.987, 7.879, -6.958], [-3.93, 3.931, -5.61], [-3.93, 7.862, -5.61], [-3.93, 11.792, -5.61], [0.0, 0.0, -5.61], [0.0, 3.931, -5.61], [0.0, 7.862, -5.61], [-3.93, 5.896, -4.171], [-3.93, 9.827, -4.171], [-3.93, 13.758, -4.171], [0.0, 1.965, -4.171], [0.0, 5.896, -4.171], [0.0, 9.827, -4.171], [-1.965, 13.758, -2.731], [-5.896, 9.827, -2.731], [1.965, 5.896, -2.731], [1.965, 9.827, -2.731], [-1.965, 5.896, -2.731], [-1.965, 9.827, -2.731], [-1.965, 11.792, -1.39], [-5.896, 7.862, -1.39], [1.965, 3.931, -1.39], [1.965, 7.862, -1.39], [-1.965, 3.931, -1.39], [-1.965, 7.862, -1.39], [-3.93, 3.931, -0.048], [-3.93, 7.862, -0.048], [-3.93, 11.792, -0.048], [0.0, 0.0, -0.048], [0.0, 3.931, -0.048], [0.0, 7.862, -0.048], [-3.93, 5.896, 1.39], [-3.93, 9.827, 1.39], [-3.93, 13.758, 1.39], [0.0, 1.965, 1.39], [0.0, 5.896, 1.39], [0.0, 9.827, 1.39], [-1.965, 13.758, 2.83], [-5.896, 9.827, 2.83], [1.965, 5.896, 2.83], [1.965, 9.827, 2.83], [-1.965, 5.896, 2.83], [-1.965, 9.827, 2.83], [-1.965, 11.792, 4.172], [-5.896, 7.862, 4.172], [1.965, 3.931, 4.172], [1.965, 7.862, 4.172], [-1.965, 3.931, 4.172], [-1.965, 7.862, 4.172], [-3.93, 3.931, 5.513], [-3.93, 7.862, 5.513], [-3.93, 11.792, 5.513], [0.0, 0.0, 5.513], [0.0, 3.931, 5.513], [0.0, 7.862, 5.513], [-3.837, 5.894, 6.958], [-3.847, 9.822, 6.94], [-3.93, 13.756, 6.957], [-0.069, 1.968, 6.956], [-0.11, 5.895, 6.961], [-0.006, 9.83, 6.943], [-5.875, 9.79, 8.225], [1.877, 6.001, 8.289], [-1.883, 13.666, 8.309], [-2.043, 1.984, 8.46], [-1.903, 9.835, 8.468], [-1.979, 5.905, 8.604], [1.842, 3.94, 9.552], [-5.743, 7.824, 9.587], [1.89, 7.861, 9.768], [-1.928, 11.801, 9.785], [-1.682, 7.913, 9.944], [-2.277, 3.906, 9.971], [-0.144, 3.254, 10.705], [-3.868, 15.506, 10.728], [-4.034, 12.139, 10.833], [-3.747, 8.666, 10.872], [0.325, 8.22, 11.605], [-0.321, 11.586, 11.623], [-5.777, 9.991, 11.889], [1.374, 5.172, 11.873], [-5.105, 6.716, 11.889], [-1.455, 4.499, 12.529], [-3.05, 10.572, 12.553], [-0.563, 1.44, 12.553], [-2.255, 7.514, 12.548], [-3.8, 13.879, 12.624], [-0.889, 9.628, 13.117], [-0.128, 6.481, 13.196], [-1.721, 12.665, 13.223], [-6.436, 8.085, 13.288], [0.641, 3.446, 13.348], [1.417, 8.61, 13.834], [-3.303, 3.858, 13.917], [-4.047, 6.988, 14.03], [-4.828, 10.168, 14.104], [2.253, 5.518, 14.102], [-3.462, 12.206, 14.909], [-1.896, 5.976, 14.896], [3.576, 7.628, 14.905], [-1.148, 2.888, 14.912], [-2.663, 9.097, 14.903], [0.836, 6.825, 15.568], [0.078, 9.871, 15.525], [-4.65, 5.153, 15.57], [-5.434, 8.308, 15.598], [1.638, 3.644, 15.628], [-0.532, 4.706, 16.432], [-1.315, 7.809, 16.419], [-2.073, 10.92, 16.412], [-2.9, 14.102, 16.384], [0.248, 1.569, 16.427], [2.649, 7.298, 17.192], [-2.078, 2.554, 17.194], [-2.86, 5.69, 17.193], [-3.627, 8.828, 17.199], [-4.404, 11.994, 17.213], [1.277, 5.211, 18.0], [0.487, 8.336, 18.003], [-0.291, 11.448, 17.995], [-5.021, 6.742, 17.991], [-5.792, 9.897, 18.0], [-1.483, 4.397, 18.757], [-2.267, 7.529, 18.754], [-3.043, 10.674, 18.748], [-3.838, 13.846, 18.74], [-0.692, 1.259, 18.754], [-0.099, 6.492, 19.559], [-0.879, 9.625, 19.565], [-1.662, 12.773, 19.547], [-6.379, 8.062, 19.55], [0.694, 3.35, 19.545], [2.217, 5.458, 20.333], [1.428, 8.591, 20.344], [-3.288, 3.873, 20.347], [-4.083, 7.023, 20.338], [-4.856, 10.172, 20.334], [3.604, 7.55, 21.142], [-1.112, 2.816, 21.14], [-1.909, 5.971, 21.148], [-2.691, 9.116, 21.147], [-3.469, 12.277, 21.133], [0.839, 6.743, 21.895], [0.063, 9.897, 21.9], [-4.656, 5.188, 21.9], [-5.44, 8.347, 21.898], [1.639, 3.615, 21.882], [-0.526, 4.653, 22.683], [-1.329, 7.81, 22.7], [-2.094, 10.97, 22.68], [-2.879, 14.119, 22.703], [0.266, 1.524, 22.71], [2.637, 7.245, 23.463], [-2.054, 2.511, 23.481], [-2.86, 5.704, 23.484], [-3.644, 8.86, 23.491], [-4.418, 12.012, 23.467], [1.276, 5.136, 24.314], [0.468, 8.3, 24.31], [-0.299, 11.465, 24.321], [-5.013, 6.788, 24.322], [-5.8, 9.928, 24.332]]}, "structure_relaxed_in_r2scan": {"lattice_angstrom": [[3.93, 7.861, 0.0], [-7.861, 7.861, 0.0], [-2.23, -0.401, 40.416]], "species": ["Pd", "Pd", "Pd", "Pd", "Pd", "Si", "Si", "Si", "Si", "Si", "Si", "Si", "Si", "Si", "Si", "Pd", "Pd", "Pd", "Pd", "Pd", "Pd", "Pd", "Pd", "Pd", "Pd", "Ga", "Ga", "Ga", "Ga", "Ga", "As", "As", "As", "As", "As", "As", "Ga", "Ga", "Ga", "Ga", "Ga", "Ga", "P", "P", "P", "P", "P", "P", "Ga", "Ga", "Ga", "Ga", "Ga", "Ga", "As", "As", "As", "As", "As", "As", "Ga", "Ga", "Ga", "Ga", "Ga", "Ga", "P", "P", "P", "P", "P", "P", "Ga", "Ga", "Ga", "Ga", "Ga", "Ga", "As", "As", "As", "As", "As", "As", "Ga", "Ga", "Ga", "Ga", "Ga", "Ga", "P", "P", "P", "P", "P", "P", "Ga", "Ga", "Ga", "Ga", "Ga", "Ga", "As", "As", "As", "As", "As", "As", "Ga", "Ga", "Ga", "Ga", "Ga", "Ga", "P", "P", "P", "P", "P", "P", "Ga", "Ga", "Ga", "Ga", "Pd", "Pd", "Pd", "Pd", "Pd", "Pd", "Pd", "Pd", "Pd", "Pd", "Si", "Si", "Si", "Si", "Si", "Si", "Si", "Si", "Si", "Si", "Pd", "Pd", "Pd", "Pd", "Pd", "Pd", "Pd", "Pd", "Pd", "Pd", "Si", "Si", "Si", "Si", "Si", "Si", "Si", "Si", "Si", "Si", "Pd", "Pd", "Pd", "Pd", "Pd", "Pd", "Pd", "Pd", "Pd", "Pd", "Si", "Si", "Si", "Si", "Si", "Si", "Si", "Si", "Si", "Si", "Pd", "Pd", "Pd", "Pd", "Pd", "Pd", "Pd", "Pd", "Pd", "Pd", "Si", "Si", "Si", "Si", "Si", "Si", "Si", "Si", "Si", "Si", "Pd", "Pd", "Pd", "Pd", "Pd"], "cartesian_positions_angstrom": [[0.755, 4.778, -15.461], [-0.822, 11.107, -15.462], [-6.324, 9.456, -15.414], [-5.538, 6.372, -15.422], [-0.065, 7.964, -15.4], [2.086, 6.817, -14.57], [-3.391, 5.391, -14.527], [1.324, 10.022, -14.533], [-4.195, 8.452, -14.48], [-4.916, 11.588, -14.386], [-0.979, 4.294, -13.738], [-0.241, 1.107, -13.702], [-2.555, 10.772, -13.668], [-3.378, 13.679, -13.652], [-1.771, 7.51, -13.619], [1.071, 3.132, -13.113], [0.269, 6.266, -13.092], [-1.258, 12.674, -13.06], [-0.504, 9.604, -13.044], [-6.044, 7.847, -13.024], [-3.197, 8.903, -12.36], [2.895, 7.133, -12.324], [-2.424, 5.548, -12.335], [-1.643, 2.499, -12.317], [-3.998, 11.925, -12.082], [0.146, 11.553, -11.228], [0.646, 7.947, -11.219], [0.156, 4.102, -11.062], [-4.701, 7.753, -10.755], [-7.194, 7.93, -10.688], [-3.913, 10.007, -9.97], [-4.02, 13.562, -9.944], [-3.904, 5.724, -9.74], [-0.004, 6.046, -9.68], [0.007, 9.738, -9.658], [-0.037, 2.1, -9.626], [-2.05, 13.667, -8.368], [-2.072, 9.806, -8.36], [-5.813, 9.882, -8.326], [2.017, 5.887, -8.318], [-1.982, 5.924, -8.253], [1.947, 9.829, -8.185], [-1.979, 11.748, -6.961], [-5.894, 7.842, -7.021], [1.983, 3.949, -6.939], [1.975, 7.834, -6.933], [-1.964, 3.956, -6.92], [-1.988, 7.887, -6.946], [-3.93, 3.931, -5.61], [-3.93, 7.862, -5.61], [-3.93, 11.792, -5.61], [0.0, 0.0, -5.61], [0.0, 3.931, -5.61], [0.0, 7.862, -5.61], [-3.93, 5.896, -4.171], [-3.93, 9.827, -4.171], [-3.93, 13.758, -4.171], [0.0, 1.965, -4.171], [0.0, 5.896, -4.171], [0.0, 9.827, -4.171], [-1.965, 13.758, -2.731], [-5.896, 9.827, -2.731], [1.965, 5.896, -2.731], [1.965, 9.827, -2.731], [-1.965, 5.896, -2.731], [-1.965, 9.827, -2.731], [-1.965, 11.792, -1.39], [-5.896, 7.862, -1.39], [1.965, 3.931, -1.39], [1.965, 7.862, -1.39], [-1.965, 3.931, -1.39], [-1.965, 7.862, -1.39], [-3.93, 3.931, -0.048], [-3.93, 7.862, -0.048], [-3.93, 11.792, -0.048], [0.0, 0.0, -0.048], [0.0, 3.931, -0.048], [0.0, 7.862, -0.048], [-3.93, 5.896, 1.39], [-3.93, 9.827, 1.39], [-3.93, 13.758, 1.39], [0.0, 1.965, 1.39], [0.0, 5.896, 1.39], [0.0, 9.827, 1.39], [-1.965, 13.758, 2.83], [-5.896, 9.827, 2.83], [1.965, 5.896, 2.83], [1.965, 9.827, 2.83], [-1.965, 5.896, 2.83], [-1.965, 9.827, 2.83], [-1.965, 11.792, 4.172], [-5.896, 7.862, 4.172], [1.965, 3.931, 4.172], [1.965, 7.862, 4.172], [-1.965, 3.931, 4.172], [-1.965, 7.862, 4.172], [-3.93, 3.931, 5.513], [-3.93, 7.862, 5.513], [-3.93, 11.792, 5.513], [0.0, 0.0, 5.513], [0.0, 3.931, 5.513], [0.0, 7.862, 5.513], [-3.831, 5.895, 6.951], [-3.842, 9.825, 6.938], [-3.931, 13.757, 6.946], [-0.069, 1.968, 6.955], [-0.113, 5.896, 6.956], [-0.006, 9.83, 6.95], [-5.872, 9.801, 8.22], [1.88, 5.996, 8.28], [-1.884, 13.686, 8.293], [-2.041, 1.972, 8.472], [-1.903, 9.844, 8.48], [-1.98, 5.905, 8.614], [1.85, 3.95, 9.545], [-5.75, 7.836, 9.57], [1.905, 7.84, 9.751], [-1.937, 11.833, 9.758], [-1.725, 7.923, 9.942], [-2.247, 3.894, 9.965], [-0.118, 3.236, 10.687], [-3.86, 15.454, 10.69], [-4.026, 12.142, 10.795], [-3.787, 8.688, 10.853], [0.377, 8.256, 11.625], [-0.351, 11.556, 11.626], [-5.784, 9.997, 11.922], [1.385, 5.171, 11.857], [-5.079, 6.717, 11.889], [-1.461, 4.544, 12.499], [-3.041, 10.591, 12.55], [-0.586, 1.43, 12.531], [-2.227, 7.488, 12.489], [-3.8, 13.867, 12.609], [-0.886, 9.628, 13.125], [-0.119, 6.48, 13.18], [-1.738, 12.673, 13.216], [-6.461, 8.066, 13.255], [0.592, 3.457, 13.335], [1.424, 8.63, 13.849], [-3.3, 3.869, 13.893], [-4.01, 7.0, 14.006], [-4.793, 10.187, 14.101], [2.269, 5.525, 14.081], [-3.466, 12.23, 14.929], [-1.892, 5.993, 14.91], [3.57, 7.623, 14.912], [-1.169, 2.866, 14.919], [-2.65, 9.077, 14.909], [0.844, 6.823, 15.559], [0.075, 9.891, 15.533], [-4.639, 5.15, 15.561], [-5.427, 8.318, 15.57], [1.641, 3.655, 15.611], [-0.514, 4.704, 16.423], [-1.288, 7.818, 16.425], [-2.061, 10.936, 16.405], [-2.877, 14.124, 16.385], [0.26, 1.572, 16.424], [2.631, 7.288, 17.2], [-2.095, 2.55, 17.206], [-2.874, 5.679, 17.199], [-3.639, 8.819, 17.198], [-4.418, 11.994, 17.216], [1.282, 5.204, 18.021], [0.497, 8.337, 18.023], [-0.291, 11.452, 18.018], [-5.019, 6.735, 18.004], [-5.795, 9.897, 18.006], [-1.484, 4.4, 18.755], [-2.264, 7.529, 18.749], [-3.046, 10.678, 18.739], [-3.833, 13.856, 18.739], [-0.689, 1.26, 18.752], [-0.113, 6.484, 19.567], [-0.897, 9.616, 19.572], [-1.682, 12.763, 19.552], [-6.401, 8.048, 19.549], [0.675, 3.336, 19.552], [2.242, 5.478, 20.352], [1.441, 8.608, 20.369], [-3.266, 3.891, 20.369], [-4.067, 7.039, 20.351], [-4.839, 10.188, 20.348], [3.598, 7.554, 21.173], [-1.118, 2.806, 21.164], [-1.913, 5.974, 21.168], [-2.695, 9.12, 21.158], [-3.472, 12.283, 21.148], [0.839, 6.741, 21.902], [0.044, 9.909, 21.917], [-4.662, 5.196, 21.909], [-5.448, 8.352, 21.897], [1.63, 3.619, 21.881], [-0.515, 4.657, 22.695], [-1.321, 7.817, 22.718], [-2.087, 10.986, 22.699], [-2.867, 14.127, 22.717], [0.276, 1.536, 22.732], [2.62, 7.241, 23.498], [-2.079, 2.516, 23.504], [-2.87, 5.712, 23.507], [-3.662, 8.86, 23.498], [-4.437, 11.997, 23.478], [1.269, 5.116, 24.348], [0.457, 8.29, 24.342], [-0.308, 11.481, 24.366], [-5.019, 6.812, 24.343], [-5.819, 9.928, 24.379]]}}, {"contact_face": "(110)", "contact_strains_percent": [1.4, -5.3], "area_angstrom2": 77.2, "formula": "As23Ga44P20Pd37Si31", "electron_barrier_eV": 1.2, "hole_barrier_eV": 0.61, "interface_energy_J_per_m2": 0.84, "k_mesh": [4, 4, 1], "largest_force_eV_per_angstrom": 0.062, "relaxation_settled": true, "thickest_mixed_layer_angstrom": 1.0, "contact_atoms": 68, "contact_atoms_over_3.6_angstrom_from_the_semiconductors": 37, "structure_from_the_learned_potential": {"lattice_angstrom": [[-7.861, 3.931, 0.0], [-3.93, -7.861, 0.0], [-1.314, -2.632, 37.004]], "species": ["Pd", "Pd", "Pd", "Pd", "Si", "Si", "Si", "Si", "Pd", "Pd", "Pd", "Pd", "Si", "Si", "Si", "Ga", "Pd", "Pd", "Pd", "Pd", "Ga", "Ga", "Ga", "As", "As", "As", "As", "As", "Ga", "Ga", "Ga", "Ga", "Ga", "P", "P", "P", "P", "P", "Ga", "Ga", "Ga", "Ga", "Ga", "As", "As", "As", "As", "As", "Ga", "Ga", "Ga", "Ga", "Ga", "P", "P", "P", "P", "P", "Ga", "Ga", "Ga", "Ga", "Ga", "As", "As", "As", "As", "As", "Ga", "Ga", "Ga", "Ga", "Ga", "P", "P", "P", "P", "P", "Ga", "Ga", "Ga", "Ga", "Ga", "As", "As", "As", "As", "As", "Ga", "Ga", "Ga", "Ga", "Ga", "P", "P", "P", "P", "P", "Ga", "Ga", "Ga", "Ga", "Ga", "Pd", "As", "As", "As", "Pd", "Pd", "Pd", "Pd", "Si", "Si", "Si", "Si", "Pd", "Pd", "Pd", "Pd", "Si", "Si", "Si", "Si", "Pd", "Pd", "Pd", "Pd", "Si", "Si", "Si", "Si", "Pd", "Pd", "Pd", "Pd", "Si", "Si", "Si", "Si", "Pd", "Pd", "Pd", "Pd", "Si", "Si", "Si", "Si", "Pd", "Pd", "Pd", "Pd", "Si", "Si", "Si", "Si"], "cartesian_positions_angstrom": [[-5.806, -4.133, -14.971], [-9.762, -2.271, -14.886], [-3.869, -0.278, -14.831], [-7.782, 1.7, -14.82], [-3.782, -2.731, -14.349], [-9.703, -4.673, -14.25], [-3.89, -5.262, -13.846], [-5.855, 0.742, -13.553], [-5.88, -1.701, -13.514], [-11.735, -3.744, -13.468], [-7.724, -5.672, -13.454], [-9.785, -0.033, -13.211], [-2.354, 0.217, -12.939], [-8.298, -1.896, -12.725], [-6.371, -3.795, -12.514], [-8.696, 2.018, -12.268], [-3.389, -1.71, -12.162], [-5.261, -5.75, -11.966], [-7.198, 0.024, -11.613], [-8.379, -3.833, -11.326], [-3.583, -4.03, -11.16], [-10.884, -3.864, -11.052], [-4.747, 0.067, -10.981], [-7.882, -1.848, -9.893], [-7.746, 1.876, -9.847], [-7.956, -5.778, -9.8], [-3.929, -2.023, -9.676], [-3.891, -5.945, -9.656], [-1.886, -1.964, -8.356], [-5.99, -2.036, -8.339], [-5.98, -5.916, -8.327], [-9.727, -1.892, -8.277], [-5.854, 1.96, -8.235], [-9.825, -3.902, -6.956], [-1.951, -3.886, -6.942], [-5.91, -3.961, -6.963], [-5.906, -0.046, -6.965], [-1.954, -0.013, -6.984], [-7.861, -3.931, -5.61], [-7.861, 0.0, -5.61], [-3.93, -3.931, -5.61], [-3.93, 0.0, -5.61], [0.0, 0.0, -5.61], [-7.861, -1.965, -4.171], [-7.861, 1.965, -4.171], [-3.93, -1.965, -4.171], [-3.93, 1.965, -4.171], [-3.93, -5.896, -4.171], [-9.826, -1.965, -2.731], [-1.965, -1.965, -2.731], [-5.896, -1.965, -2.731], [-5.896, 1.965, -2.731], [-5.896, -5.896, -2.731], [-9.826, -3.931, -1.39], [-1.965, -3.931, -1.39], [-5.896, -3.931, -1.39], [-5.896, 0.0, -1.39], [-1.965, 0.0, -1.39], [-7.861, -3.931, -0.048], [-7.861, 0.0, -0.048], [-3.93, -3.931, -0.048], [-3.93, 0.0, -0.048], [0.0, 0.0, -0.048], [-7.861, -1.965, 1.39], [-7.861, 1.965, 1.39], [-3.93, -1.965, 1.39], [-3.93, 1.965, 1.39], [-3.93, -5.896, 1.39], [-9.826, -1.965, 2.83], [-1.965, -1.965, 2.83], [-5.896, -1.965, 2.83], [-5.896, 1.965, 2.83], [-5.896, -5.896, 2.83], [-9.826, -3.931, 4.172], [-1.965, -3.931, 4.172], [-5.896, -3.931, 4.172], [-5.896, 0.0, 4.172], [-1.965, 0.0, 4.172], [-7.861, -3.931, 5.513], [-7.861, 0.0, 5.513], [-3.93, -3.931, 5.513], [-3.93, 0.0, 5.513], [0.0, 0.0, 5.513], [-7.864, -1.973, 6.952], [-7.855, 1.971, 6.938], [-3.941, -1.976, 6.964], [-3.923, 1.957, 6.934], [-3.932, -5.877, 6.98], [-5.882, 1.95, 8.358], [-1.953, -1.94, 8.368], [-5.92, -5.868, 8.402], [-5.914, -2.005, 8.403], [-9.81, -1.976, 8.412], [-5.945, -0.021, 9.699], [-9.776, -3.98, 9.717], [-1.946, 0.019, 9.723], [-9.707, 0.05, 9.769], [-6.011, -3.931, 9.822], [-3.915, -4.043, 10.883], [-3.974, 0.027, 10.956], [-7.79, 3.653, 11.064], [-7.701, -0.016, 11.314], [-7.983, -3.768, 11.338], [-1.301, -2.085, 12.109], [-3.188, -6.009, 12.258], [-3.84, -2.007, 12.366], [-4.284, 1.913, 12.553], [-8.609, -2.039, 13.13], [-6.66, 1.736, 13.326], [-4.765, -4.166, 13.477], [-2.721, -0.09, 13.571], [-6.772, -0.602, 13.728], [-4.753, -6.541, 13.958], [-0.797, -1.23, 14.254], [-6.814, -3.152, 14.236], [-4.825, -1.695, 14.756], [-6.789, -5.531, 14.817], [-8.693, 0.336, 14.878], [-10.666, -3.72, 14.952], [-5.287, 2.238, 15.214], [-3.291, -3.636, 15.305], [-9.578, -1.717, 15.645], [-3.752, 0.265, 15.781], [-4.25, -5.661, 16.265], [-2.311, -1.671, 16.278], [-6.188, 0.227, 16.281], [-8.196, -3.671, 16.291], [-6.196, -2.213, 16.728], [-0.298, -0.237, 16.831], [-8.203, 1.166, 17.224], [-6.257, -4.746, 17.238], [-6.193, 2.625, 17.763], [-4.25, -3.292, 17.753], [-8.188, -1.258, 17.71], [-2.288, 0.698, 17.781], [-4.772, 0.667, 18.249], [-2.775, -5.234, 18.209], [-9.079, -3.278, 18.751], [-3.234, -1.339, 18.717], [-5.714, -1.359, 19.208], [-3.694, -7.262, 19.238], [-7.668, -5.251, 19.249], [-1.762, -3.281, 19.207], [-5.69, -3.76, 19.74], [-7.64, 2.099, 19.712], [-7.693, -0.436, 20.235], [-5.669, -6.292, 20.164], [-5.698, 1.026, 20.685], [-3.709, -4.83, 20.64], [-7.675, -2.858, 20.76], [-1.78, -0.884, 20.677], [-4.264, -0.904, 21.207], [-10.169, -2.839, 21.275], [-8.655, -4.862, 21.686], [-2.71, -2.907, 21.646]]}, "structure_relaxed_in_r2scan": {"lattice_angstrom": [[-7.861, 3.931, 0.0], [-3.93, -7.861, 0.0], [-1.197, -2.671, 37.077]], "species": ["Pd", "Pd", "Pd", "Pd", "Si", "Si", "Si", "Si", "Pd", "Pd", "Pd", "Pd", "Si", "Si", "Si", "Ga", "Pd", "Pd", "Pd", "Pd", "Ga", "Ga", "Ga", "As", "As", "As", "As", "As", "Ga", "Ga", "Ga", "Ga", "Ga", "P", "P", "P", "P", "P", "Ga", "Ga", "Ga", "Ga", "Ga", "As", "As", "As", "As", "As", "Ga", "Ga", "Ga", "Ga", "Ga", "P", "P", "P", "P", "P", "Ga", "Ga", "Ga", "Ga", "Ga", "As", "As", "As", "As", "As", "Ga", "Ga", "Ga", "Ga", "Ga", "P", "P", "P", "P", "P", "Ga", "Ga", "Ga", "Ga", "Ga", "As", "As", "As", "As", "As", "Ga", "Ga", "Ga", "Ga", "Ga", "P", "P", "P", "P", "P", "Ga", "Ga", "Ga", "Ga", "Ga", "Pd", "As", "As", "As", "Pd", "Pd", "Pd", "Pd", "Si", "Si", "Si", "Si", "Pd", "Pd", "Pd", "Pd", "Si", "Si", "Si", "Si", "Pd", "Pd", "Pd", "Pd", "Si", "Si", "Si", "Si", "Pd", "Pd", "Pd", "Pd", "Si", "Si", "Si", "Si", "Pd", "Pd", "Pd", "Pd", "Si", "Si", "Si", "Si", "Pd", "Pd", "Pd", "Pd", "Si", "Si", "Si", "Si"], "cartesian_positions_angstrom": [[-5.848, -4.12, -15.001], [-9.811, -2.329, -14.909], [-3.952, -0.271, -14.872], [-7.864, 1.663, -14.891], [-3.824, -2.723, -14.37], [-9.588, -4.235, -13.338], [-3.95, -5.301, -13.91], [-5.949, 0.861, -13.628], [-5.97, -1.666, -13.55], [-11.852, -3.805, -13.544], [-7.755, -5.679, -13.52], [-9.859, -0.077, -13.226], [-2.428, 0.209, -12.976], [-8.297, -1.862, -12.674], [-6.315, -3.794, -12.528], [-8.742, 1.975, -12.338], [-3.447, -1.723, -12.183], [-5.278, -5.79, -11.991], [-7.216, 0.04, -11.617], [-8.341, -3.866, -11.31], [-3.675, -4.018, -11.179], [-10.969, -3.872, -11.048], [-4.776, 0.042, -10.965], [-7.827, -1.861, -9.855], [-7.748, 1.914, -9.862], [-7.942, -5.825, -9.763], [-3.919, -2.037, -9.665], [-3.86, -5.916, -9.647], [-1.864, -1.951, -8.36], [-5.971, -2.036, -8.31], [-5.956, -5.935, -8.327], [-9.69, -1.892, -8.275], [-5.86, 1.958, -8.231], [-9.823, -3.9, -6.952], [-1.946, -3.881, -6.944], [-5.904, -3.976, -6.956], [-5.902, -0.042, -6.949], [-1.951, -0.016, -6.972], [-7.861, -3.931, -5.61], [-7.861, 0.0, -5.61], [-3.93, -3.931, -5.61], [-3.93, 0.0, -5.61], [0.0, 0.0, -5.61], [-7.861, -1.965, -4.171], [-7.861, 1.965, -4.171], [-3.93, -1.965, -4.171], [-3.93, 1.965, -4.171], [-3.93, -5.896, -4.171], [-9.826, -1.965, -2.731], [-1.965, -1.965, -2.731], [-5.896, -1.965, -2.731], [-5.896, 1.965, -2.731], [-5.896, -5.896, -2.731], [-9.826, -3.931, -1.39], [-1.965, -3.931, -1.39], [-5.896, -3.931, -1.39], [-5.896, 0.0, -1.39], [-1.965, 0.0, -1.39], [-7.861, -3.931, -0.048], [-7.861, 0.0, -0.048], [-3.93, -3.931, -0.048], [-3.93, 0.0, -0.048], [0.0, 0.0, -0.048], [-7.861, -1.965, 1.39], [-7.861, 1.965, 1.39], [-3.93, -1.965, 1.39], [-3.93, 1.965, 1.39], [-3.93, -5.896, 1.39], [-9.826, -1.965, 2.83], [-1.965, -1.965, 2.83], [-5.896, -1.965, 2.83], [-5.896, 1.965, 2.83], [-5.896, -5.896, 2.83], [-9.826, -3.931, 4.172], [-1.965, -3.931, 4.172], [-5.896, -3.931, 4.172], [-5.896, 0.0, 4.172], [-1.965, 0.0, 4.172], [-7.861, -3.931, 5.513], [-7.861, 0.0, 5.513], [-3.93, -3.931, 5.513], [-3.93, 0.0, 5.513], [0.0, 0.0, 5.513], [-7.876, -1.969, 6.952], [-7.871, 1.972, 6.932], [-3.944, -1.975, 6.96], [-3.929, 1.955, 6.926], [-3.932, -5.872, 6.978], [-5.894, 1.954, 8.342], [-1.965, -1.936, 8.379], [-5.927, -5.866, 8.393], [-5.92, -2.014, 8.395], [-9.82, -1.958, 8.431], [-5.956, -0.02, 9.674], [-9.8, -3.98, 9.693], [-1.943, 0.03, 9.711], [-9.728, 0.079, 9.792], [-6.026, -3.941, 9.807], [-3.94, -4.04, 10.892], [-3.978, 0.055, 10.928], [-7.804, 3.626, 11.066], [-7.668, -0.054, 11.329], [-8.006, -3.754, 11.301], [-1.312, -2.17, 12.069], [-3.201, -6.043, 12.253], [-3.868, -1.978, 12.352], [-4.321, 1.943, 12.532], [-8.619, -1.997, 13.101], [-6.67, 1.718, 13.304], [-4.742, -4.133, 13.477], [-2.729, -0.082, 13.546], [-6.776, -0.594, 13.75], [-4.765, -6.531, 13.952], [-0.801, -1.212, 14.2], [-6.81, -3.123, 14.222], [-4.829, -1.665, 14.797], [-6.814, -5.49, 14.788], [-8.694, 0.356, 14.881], [-10.659, -3.708, 14.941], [-5.28, 2.268, 15.199], [-3.283, -3.603, 15.307], [-9.582, -1.701, 15.636], [-3.704, 0.287, 15.785], [-4.237, -5.65, 16.267], [-2.269, -1.653, 16.299], [-6.16, 0.272, 16.268], [-8.184, -3.639, 16.292], [-6.203, -2.171, 16.752], [-0.281, -0.213, 16.829], [-8.183, 1.166, 17.254], [-6.262, -4.771, 17.214], [-6.19, 2.632, 17.764], [-4.266, -3.273, 17.726], [-8.192, -1.241, 17.727], [-2.282, 0.685, 17.808], [-4.78, 0.687, 18.287], [-2.779, -5.229, 18.216], [-9.048, -3.285, 18.774], [-3.209, -1.364, 18.739], [-5.688, -1.37, 19.214], [-3.67, -7.275, 19.223], [-7.63, -5.234, 19.252], [-1.747, -3.309, 19.238], [-5.661, -3.748, 19.763], [-7.582, 2.066, 19.787], [-7.669, -0.469, 20.257], [-5.655, -6.329, 20.151], [-5.632, 0.978, 20.687], [-3.713, -4.874, 20.654], [-7.666, -2.901, 20.81], [-1.753, -0.929, 20.688], [-4.237, -0.93, 21.23], [-10.174, -2.888, 21.302], [-8.615, -4.933, 21.721], [-2.677, -2.972, 21.662]]}}, {"contact_face": "(001)", "contact_strains_percent": [1.8, -5.5], "area_angstrom2": 92.7, "formula": "As30Ga57P24Pd50Si40", "electron_barrier_eV": 1.19, "hole_barrier_eV": 0.62, "interface_energy_J_per_m2": 0.89, "k_mesh": [4, 4, 1], "largest_force_eV_per_angstrom": 0.063, "relaxation_settled": true, "thickest_mixed_layer_angstrom": 0.0, "contact_atoms": 90, "contact_atoms_over_3.6_angstrom_from_the_semiconductors": 58, "structure_from_the_learned_potential": {"lattice_angstrom": [[3.93, 7.861, 0.0], [-7.861, 7.861, 0.0], [-0.142, 0.093, 40.239]], "species": ["Pd", "Pd", "Pd", "Pd", "Pd", "Si", "Si", "Si", "Si", "Si", "Si", "Si", "Si", "Si", "Si", "Pd", "Pd", "Pd", "Pd", "Pd", "Pd", "Pd", "Pd", "Pd", "Pd", "Ga", "Ga", "Ga", "Ga", "As", "As", "As", "As", "As", "As", "Ga", "Ga", "Ga", "Ga", "Ga", "Ga", "P", "P", "P", "P", "P", "P", "Ga", "Ga", "Ga", "Ga", "Ga", "Ga", "As", "As", "As", "As", "As", "As", "Ga", "Ga", "Ga", "Ga", "Ga", "Ga", "P", "P", "P", "P", "P", "P", "Ga", "Ga", "Ga", "Ga", "Ga", "Ga", "As", "As", "As", "As", "As", "As", "Ga", "Ga", "Ga", "Ga", "Ga", "Ga", "P", "P", "P", "P", "P", "P", "Ga", "Ga", "Ga", "Ga", "Ga", "Ga", "As", "As", "As", "As", "As", "As", "Ga", "Ga", "Ga", "Ga", "Ga", "Ga", "P", "P", "P", "P", "P", "P", "Ga", "Ga", "Ga", "Ga", "Ga", "Ga", "As", "As", "As", "As", "As", "As", "Ga", "Ga", "Ga", "Ga", "Ga", "Pd", "Pd", "Pd", "Pd", "Pd", "Pd", "Pd", "Pd", "Pd", "Pd", "Si", "Si", "Si", "Si", "Si", "Si", "Si", "Si", "Si", "Si", "Pd", "Pd", "Pd", "Pd", "Pd", "Pd", "Pd", "Pd", "Pd", "Pd", "Si", "Si", "Si", "Si", "Si", "Si", "Si", "Si", "Si", "Si", "Pd", "Pd", "Pd", "Pd", "Pd", "Pd", "Pd", "Pd", "Pd", "Pd", "Si", "Si", "Si", "Si", "Si", "Si", "Si", "Si", "Si", "Si", "Pd", "Pd", "Pd", "Pd", "Pd"], "cartesian_positions_angstrom": [[1.114, 3.81, -15.23], [-1.145, 8.607, -15.206], [-4.258, 7.024, -15.148], [-2.067, 2.206, -15.152], [-3.587, 13.218, -15.12], [1.966, 6.089, -14.415], [-1.188, 4.507, -14.424], [-6.671, 7.692, -14.365], [-3.525, 9.327, -14.372], [-0.416, 10.96, -14.172], [-0.357, 7.059, -13.593], [-6.005, 10.091, -13.513], [-3.414, 5.51, -13.409], [2.671, 8.5, -13.368], [-2.758, 11.696, -13.231], [-5.783, 6.065, -12.932], [-0.457, 2.859, -12.92], [-5.23, 12.299, -12.872], [-2.563, 7.771, -12.841], [0.433, 9.274, -12.781], [-1.345, 5.409, -12.183], [1.49, 6.801, -12.118], [-4.065, 9.976, -12.097], [-7.004, 8.448, -12.023], [-0.411, 11.85, -11.816], [-3.93, 13.995, -11.546], [-4.577, 7.638, -11.265], [0.767, 4.113, -11.142], [-0.847, 7.953, -10.993], [-0.07, 10.07, -10.01], [0.18, 1.946, -9.97], [-4.042, 5.701, -9.848], [0.017, 6.005, -9.717], [-3.927, 10.536, -9.672], [-3.919, 13.02, -9.367], [-1.917, 1.992, -8.577], [-1.934, 9.935, -8.35], [-5.886, 9.879, -8.318], [-2.07, 5.87, -8.338], [-5.814, 5.808, -8.203], [1.949, 5.87, -8.157], [-1.928, 11.761, -6.851], [-5.885, 7.861, -7.001], [1.917, 3.904, -6.873], [1.979, 7.936, -7.029], [-1.962, 3.888, -7.025], [-1.981, 7.889, -7.038], [-3.93, 3.931, -5.61], [-3.93, 7.862, -5.61], [-3.93, 11.792, -5.61], [0.0, 0.0, -5.61], [0.0, 3.931, -5.61], [0.0, 7.862, -5.61], [-3.93, 5.896, -4.171], [-3.93, 9.827, -4.171], [-3.93, 13.758, -4.171], [0.0, 1.965, -4.171], [0.0, 5.896, -4.171], [0.0, 9.827, -4.171], [-1.965, 13.758, -2.731], [-5.896, 9.827, -2.731], [1.965, 5.896, -2.731], [1.965, 9.827, -2.731], [-1.965, 5.896, -2.731], [-1.965, 9.827, -2.731], [-1.965, 11.792, -1.39], [-5.896, 7.862, -1.39], [1.965, 3.931, -1.39], [1.965, 7.862, -1.39], [-1.965, 3.931, -1.39], [-1.965, 7.862, -1.39], [-3.93, 3.931, -0.048], [-3.93, 7.862, -0.048], [-3.93, 11.792, -0.048], [0.0, 0.0, -0.048], [0.0, 3.931, -0.048], [0.0, 7.862, -0.048], [-3.93, 5.896, 1.39], [-3.93, 9.827, 1.39], [-3.93, 13.758, 1.39], [0.0, 1.965, 1.39], [0.0, 5.896, 1.39], [0.0, 9.827, 1.39], [-1.965, 13.758, 2.83], [-5.896, 9.827, 2.83], [1.965, 5.896, 2.83], [1.965, 9.827, 2.83], [-1.965, 5.896, 2.83], [-1.965, 9.827, 2.83], [-1.965, 11.792, 4.172], [-5.896, 7.862, 4.172], [1.965, 3.931, 4.172], [1.965, 7.862, 4.172], [-1.965, 3.931, 4.172], [-1.965, 7.862, 4.172], [-3.93, 3.931, 5.513], [-3.93, 7.862, 5.513], [-3.93, 11.792, 5.513], [0.0, 0.0, 5.513], [0.0, 3.931, 5.513], [0.0, 7.862, 5.513], [-3.945, 5.893, 6.943], [-3.93, 9.831, 6.939], [-3.918, 13.755, 6.956], [0.004, 1.969, 6.96], [0.0, 5.897, 6.956], [-0.01, 9.82, 6.957], [-1.984, 5.896, 8.371], [1.975, 5.908, 8.383], [1.959, 9.823, 8.388], [-5.875, 9.808, 8.387], [-1.986, 9.854, 8.394], [-1.958, 13.742, 8.412], [-2.044, 7.868, 9.698], [-5.859, 11.785, 9.712], [-2.038, 3.934, 9.732], [2.005, 7.868, 9.752], [-5.876, 7.848, 9.753], [-1.935, 11.792, 9.786], [-0.021, 3.877, 10.931], [-0.061, 7.932, 10.936], [-3.912, 11.841, 11.107], [-3.942, 7.758, 11.157], [-3.875, 15.626, 11.146], [-3.929, 4.01, 11.24], [-0.027, 5.902, 12.22], [-3.992, 9.822, 12.507], [0.073, 1.993, 12.535], [0.106, 9.766, 12.54], [-3.69, 13.695, 12.715], [-4.153, 5.937, 12.833], [1.936, 6.341, 13.471], [-1.884, 5.892, 13.695], [-2.034, 10.157, 13.878], [2.226, 8.912, 13.965], [-5.875, 10.105, 14.138], [-6.05, 6.182, 14.86], [-0.435, 3.12, 15.046], [0.046, 9.239, 15.125], [-5.235, 12.445, 15.161], [-2.798, 7.761, 15.202], [-7.228, 8.541, 15.763], [-1.09, 11.589, 15.785], [1.647, 7.071, 15.83], [-3.994, 10.117, 15.897], [-1.676, 5.327, 16.024], [-2.634, 3.159, 16.255], [-4.966, 7.87, 16.296], [0.64, 4.873, 16.367], [-3.996, 14.155, 16.404], [-1.808, 9.389, 16.601], [-1.704, 13.333, 17.231], [-0.157, 2.314, 17.299], [0.664, 8.595, 17.383], [-4.821, 11.716, 17.44], [-2.512, 6.952, 17.469], [-3.434, 4.641, 18.118], [-5.715, 9.398, 18.135], [-0.076, 6.324, 18.178], [3.047, 7.88, 18.159], [-2.53, 10.999, 18.241], [1.003, 3.917, 18.808], [-1.351, 8.624, 18.911], [-3.635, 13.385, 18.852], [-2.12, 2.363, 18.8], [-4.537, 7.048, 18.834], [-1.353, 4.675, 19.54], [-3.726, 9.353, 19.595], [1.893, 6.23, 19.595], [-0.537, 10.936, 19.642], [-6.82, 7.818, 19.635], [-6.09, 10.228, 20.501], [-0.549, 7.044, 20.535], [-2.909, 11.803, 20.554], [2.582, 8.654, 20.486], [-3.712, 5.493, 20.48], [-0.56, 3.084, 21.205], [-2.906, 7.798, 21.233], [-5.233, 12.511, 21.236], [0.267, 9.369, 21.236], [-6.023, 6.235, 21.26], [-1.742, 5.432, 21.984], [-4.082, 10.153, 21.994], [1.465, 7.009, 21.987], [-0.902, 11.749, 22.023], [-7.238, 8.584, 22.001], [0.608, 4.698, 22.672], [-1.752, 9.47, 22.707], [-4.08, 14.124, 22.755], [-2.532, 3.138, 22.741], [-4.878, 7.849, 22.735], [-0.204, 2.283, 23.621], [-2.474, 7.039, 23.618], [-4.837, 11.709, 23.652], [0.659, 8.581, 23.594], [-1.71, 13.34, 23.676], [-5.692, 9.416, 24.351], [-0.178, 6.278, 24.32], [-2.471, 11.036, 24.425], [2.983, 7.834, 24.404], [-3.341, 4.699, 24.41]]}, "structure_relaxed_in_r2scan": {"lattice_angstrom": [[3.93, 7.861, 0.0], [-7.861, 7.861, 0.0], [-0.123, 0.08, 40.248]], "species": ["Pd", "Pd", "Pd", "Pd", "Pd", "Si", "Si", "Si", "Si", "Si", "Si", "Si", "Si", "Si", "Si", "Pd", "Pd", "Pd", "Pd", "Pd", "Pd", "Pd", "Pd", "Pd", "Pd", "Ga", "Ga", "Ga", "Ga", "As", "As", "As", "As", "As", "As", "Ga", "Ga", "Ga", "Ga", "Ga", "Ga", "P", "P", "P", "P", "P", "P", "Ga", "Ga", "Ga", "Ga", "Ga", "Ga", "As", "As", "As", "As", "As", "As", "Ga", "Ga", "Ga", "Ga", "Ga", "Ga", "P", "P", "P", "P", "P", "P", "Ga", "Ga", "Ga", "Ga", "Ga", "Ga", "As", "As", "As", "As", "As", "As", "Ga", "Ga", "Ga", "Ga", "Ga", "Ga", "P", "P", "P", "P", "P", "P", "Ga", "Ga", "Ga", "Ga", "Ga", "Ga", "As", "As", "As", "As", "As", "As", "Ga", "Ga", "Ga", "Ga", "Ga", "Ga", "P", "P", "P", "P", "P", "P", "Ga", "Ga", "Ga", "Ga", "Ga", "Ga", "As", "As", "As", "As", "As", "As", "Ga", "Ga", "Ga", "Ga", "Ga", "Pd", "Pd", "Pd", "Pd", "Pd", "Pd", "Pd", "Pd", "Pd", "Pd", "Si", "Si", "Si", "Si", "Si", "Si", "Si", "Si", "Si", "Si", "Pd", "Pd", "Pd", "Pd", "Pd", "Pd", "Pd", "Pd", "Pd", "Pd", "Si", "Si", "Si", "Si", "Si", "Si", "Si", "Si", "Si", "Si", "Pd", "Pd", "Pd", "Pd", "Pd", "Pd", "Pd", "Pd", "Pd", "Pd", "Si", "Si", "Si", "Si", "Si", "Si", "Si", "Si", "Si", "Si", "Pd", "Pd", "Pd", "Pd", "Pd"], "cartesian_positions_angstrom": [[1.094, 3.79, -15.245], [-1.195, 8.594, -15.217], [-4.272, 7.025, -15.161], [-2.048, 2.221, -15.189], [-3.589, 13.221, -15.139], [1.942, 6.068, -14.407], [-1.2, 4.519, -14.404], [-6.674, 7.685, -14.367], [-3.541, 9.341, -14.345], [-0.439, 10.979, -14.148], [-0.378, 7.112, -13.544], [-6.026, 10.094, -13.475], [-3.415, 5.539, -13.396], [2.657, 8.53, -13.375], [-2.792, 11.709, -13.214], [-5.786, 6.064, -12.941], [-0.491, 2.873, -12.915], [-5.259, 12.296, -12.887], [-2.586, 7.785, -12.838], [0.461, 9.31, -12.794], [-1.362, 5.417, -12.147], [1.517, 6.831, -12.115], [-4.074, 9.992, -12.069], [-7.056, 8.43, -12.033], [-0.397, 11.893, -11.786], [-3.931, 13.962, -11.534], [-4.604, 7.643, -11.257], [0.771, 4.085, -11.103], [-0.872, 7.96, -10.97], [-0.071, 10.059, -9.993], [0.17, 1.941, -9.946], [-4.025, 5.753, -9.823], [0.032, 6.018, -9.727], [-3.916, 10.536, -9.64], [-3.893, 13.012, -9.35], [-1.93, 1.986, -8.566], [-1.926, 9.92, -8.333], [-5.885, 9.868, -8.302], [-2.053, 5.877, -8.334], [-5.803, 5.807, -8.179], [1.967, 5.866, -8.161], [-1.924, 11.754, -6.841], [-5.883, 7.862, -6.975], [1.917, 3.902, -6.87], [1.981, 7.929, -7.021], [-1.96, 3.888, -7.019], [-1.978, 7.89, -7.017], [-3.93, 3.931, -5.61], [-3.93, 7.862, -5.61], [-3.93, 11.792, -5.61], [0.0, 0.0, -5.61], [0.0, 3.931, -5.61], [0.0, 7.862, -5.61], [-3.93, 5.896, -4.171], [-3.93, 9.827, -4.171], [-3.93, 13.758, -4.171], [0.0, 1.965, -4.171], [0.0, 5.896, -4.171], [0.0, 9.827, -4.171], [-1.965, 13.758, -2.731], [-5.896, 9.827, -2.731], [1.965, 5.896, -2.731], [1.965, 9.827, -2.731], [-1.965, 5.896, -2.731], [-1.965, 9.827, -2.731], [-1.965, 11.792, -1.39], [-5.896, 7.862, -1.39], [1.965, 3.931, -1.39], [1.965, 7.862, -1.39], [-1.965, 3.931, -1.39], [-1.965, 7.862, -1.39], [-3.93, 3.931, -0.048], [-3.93, 7.862, -0.048], [-3.93, 11.792, -0.048], [0.0, 0.0, -0.048], [0.0, 3.931, -0.048], [0.0, 7.862, -0.048], [-3.93, 5.896, 1.39], [-3.93, 9.827, 1.39], [-3.93, 13.758, 1.39], [0.0, 1.965, 1.39], [0.0, 5.896, 1.39], [0.0, 9.827, 1.39], [-1.965, 13.758, 2.83], [-5.896, 9.827, 2.83], [1.965, 5.896, 2.83], [1.965, 9.827, 2.83], [-1.965, 5.896, 2.83], [-1.965, 9.827, 2.83], [-1.965, 11.792, 4.172], [-5.896, 7.862, 4.172], [1.965, 3.931, 4.172], [1.965, 7.862, 4.172], [-1.965, 3.931, 4.172], [-1.965, 7.862, 4.172], [-3.93, 3.931, 5.513], [-3.93, 7.862, 5.513], [-3.93, 11.792, 5.513], [0.0, 0.0, 5.513], [0.0, 3.931, 5.513], [0.0, 7.862, 5.513], [-3.947, 5.896, 6.943], [-3.929, 9.835, 6.937], [-3.921, 13.757, 6.956], [0.004, 1.975, 6.958], [-0.003, 5.899, 6.956], [-0.013, 9.823, 6.956], [-1.986, 5.908, 8.372], [1.97, 5.918, 8.385], [1.957, 9.836, 8.384], [-5.875, 9.827, 8.385], [-1.987, 9.861, 8.396], [-1.962, 13.752, 8.413], [-2.041, 7.882, 9.693], [-5.862, 11.799, 9.71], [-2.045, 3.949, 9.724], [2.005, 7.887, 9.736], [-5.877, 7.868, 9.74], [-1.941, 11.802, 9.786], [-0.029, 3.894, 10.922], [-0.051, 7.963, 10.926], [-3.915, 11.864, 11.11], [-3.952, 7.785, 11.143], [-3.876, 15.659, 11.125], [-3.933, 4.021, 11.235], [-0.032, 5.929, 12.19], [-4.01, 9.843, 12.497], [0.036, 2.017, 12.517], [0.071, 9.793, 12.531], [-3.708, 13.752, 12.687], [-4.133, 5.959, 12.802], [1.906, 6.302, 13.492], [-1.862, 5.839, 13.694], [-2.039, 10.19, 13.88], [2.269, 8.937, 14.037], [-5.893, 10.112, 14.105], [-6.016, 6.17, 14.8], [-0.387, 3.135, 15.049], [0.047, 9.221, 15.077], [-5.272, 12.412, 15.161], [-2.814, 7.756, 15.164], [-7.225, 8.528, 15.764], [-1.07, 11.577, 15.82], [1.673, 7.06, 15.849], [-4.0, 10.124, 15.907], [-1.718, 5.32, 16.008], [-2.61, 3.136, 16.235], [-4.962, 7.866, 16.278], [0.599, 4.919, 16.314], [-3.958, 14.13, 16.374], [-1.82, 9.379, 16.566], [-1.688, 13.319, 17.223], [-0.148, 2.276, 17.308], [0.658, 8.594, 17.357], [-4.809, 11.718, 17.449], [-2.532, 6.956, 17.443], [-3.387, 4.635, 18.143], [-5.681, 9.383, 18.148], [-0.086, 6.306, 18.175], [3.043, 7.854, 18.172], [-2.542, 10.969, 18.253], [1.002, 3.899, 18.807], [-1.338, 8.612, 18.895], [-3.624, 13.37, 18.87], [-2.116, 2.336, 18.812], [-4.527, 7.026, 18.854], [-1.334, 4.648, 19.542], [-3.713, 9.33, 19.603], [1.892, 6.203, 19.588], [-0.539, 10.934, 19.634], [-6.802, 7.801, 19.627], [-6.082, 10.222, 20.508], [-0.53, 7.056, 20.536], [-2.907, 11.8, 20.564], [2.588, 8.642, 20.497], [-3.715, 5.483, 20.496], [-0.558, 3.076, 21.211], [-2.88, 7.797, 21.231], [-5.238, 12.503, 21.234], [0.267, 9.366, 21.227], [-6.019, 6.224, 21.276], [-1.714, 5.435, 21.976], [-4.076, 10.148, 22.012], [1.466, 7.007, 21.999], [-0.902, 11.734, 22.034], [-7.229, 8.574, 22.005], [0.608, 4.701, 22.668], [-1.74, 9.471, 22.709], [-4.093, 14.118, 22.748], [-2.541, 3.149, 22.727], [-4.86, 7.851, 22.722], [-0.182, 2.249, 23.632], [-2.46, 7.003, 23.626], [-4.834, 11.687, 23.676], [0.654, 8.567, 23.617], [-1.697, 13.317, 23.687], [-5.682, 9.393, 24.362], [-0.146, 6.271, 24.343], [-2.472, 11.02, 24.432], [2.971, 7.805, 24.425], [-3.345, 4.69, 24.412]]}}], "notes_on_the_results": {"notes": ["the search could add or remove atoms at the chemical potentials given, as if from a reservoir, and the interface energy includes what that gained; had the two crystals been their only source, with pure elements left over or the alloy's proportions shifted, the same cells would give 1.39 J/m², or less if those elements reacted in turn", "along (001) this ordered alloy is a stack of pure planes, and the search tried only three of each face's four endings, so which parent compound's layer meets the contact, and a surplus of up to a plane, may come from that limit or from only a slight preference"]}, "run_times": ["structure search with the learned potential PET-MAD, 4 runs (155 to 224 atoms): 624 to 838 s each on 16 vCPUs (AMD EPYC, Intel Xeon).", "r²SCAN relaxation in our DFT code (224 atoms): 373 s on 60 vCPUs (Intel Xeon).", "r²SCAN single point in our DFT code (224 atoms): 1,786 s on 60 vCPUs (Intel Xeon).", "r²SCAN relaxation in our DFT code, 3 runs (155 to 209 atoms): 373 to 475 s each on 16 vCPUs (AMD EPYC).", "r²SCAN single point in our DFT code, 2 runs (201 to 209 atoms): 802 to 818 s each on 60 vCPUs (Intel Xeon).", "r²SCAN single point in our DFT code (155 atoms): 1,166 s on 16 vCPUs (Intel Xeon)."]}